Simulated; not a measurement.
{"formula": "Cs2SnCl6", "space_group": "Fm-3m", "property": "Bader charges", "method": {"name": "r²SCAN+rVV10, with Bader's analysis of the density", "program": "our DFT code", "known_error": "In our tests on over 100 crystals, our DFT code's and VASP's mean charges of an element differed by 0.01 e in the median, and by about 0.3 e at most, in perchlorates, where our DFT code's match a calculation with all the electrons."}, "notes": ["A Bader charge is not an oxidation state: in a salt it's usually smaller, and in an alloy it also counts how the atoms share the space.", "Our own script averages the atoms' charges, and gives any maximum of the density on a bond between two like atoms of a non-metal or metalloid to those atoms.", "The values leave out spin–orbit coupling.", "The remaining notes are on the crystal's structure and ground state.", "The gap of a halide in r²SCAN+rVV10 is typically 25 to 35% too narrow, by our tests."], "values": {"mean_charges_e": {"Cs": 0.88, "Sn": 2.13, "Cl": -0.65}, "mean_basin_volumes_Å3": {"Cs": 35.8, "Sn": 12.3, "Cl": 31.1}}, "structure": {"cell": {"a": 10.284}, "sites": [["Cs", "8c", 0.25, 0.25, 0.25], ["Sn", "4a", 0, 0, 0], ["Cl", "24e", 0.2384, 0, 0]], "relaxed_in": "r²SCAN+rVV10", "starting_structure": "a measured one from the Crystallography Open Database"}, "ground_state": {"method": "r²SCAN+rVV10", "program": "our DFT code", "energy_above_hull_meV_per_atom": 0, "magnetic_order": "none"}, "run_times": {"this_property": ["Our DFT code, r²SCAN+rVV10 single point with Bader charges (9 atoms, 5×5×5 k-mesh): 11 s on 4 vCPUs (AMD EPYC)."]}}